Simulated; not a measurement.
{"material": "amorphous Zr₄₅Hf₃₄Y₂₁ oxynitride with 8% N", "nominal_atomic_percent": {"Hf": 12.05, "N": 5.17, "O": 59.4, "Y": 7.44, "Zr": 15.95}, "how_its_cells_were_made": "The learned potential PET-MAD-S 1.6 cooled 6 melts of about 100 atoms (starting temperature 4400 to 4500 K) at 96 to 290 K/ps, with its pressure corrected to DFT's, to 45% of their starting temperature, and then to 300 K in a few ps. VASP, in r²SCAN+rVV10 without spin, then relaxed each glass's atoms and volume at 0 K. Springs kept the hot anions from pairing. So fast a quench leaves more disorder than a real glass has, and the composition may really crystallise or unmix.", "cells": 6, "density": {"method": "The volume that VASP's r²SCAN+rVV10 gave after the learned potential's quench.", "known_error": "It was 4% from the measured density (root mean square) in 45 oxide glasses and dense films.", "g_per_cm3": 6.84}, "thermal_conductivity": {"method": "Calculated by the harmonic theory of Allen and Feldman, in r²SCAN+rVV10 without spin, by our plane-wave PAW DFT code. That relaxed each cell's atoms again at its volume, to 0.003 eV/Å, and found its force constants by perturbation theory, at 500 eV and Γ. They were interpolated to 4×4×4 wavevectors, with the long-ranged forces of the Born charges. A mode's diffusivity sums its couplings to the others by the heat flux, and we gave that sum's delta function a Gaussian's standard deviation of 1.1 meV, which is four spacings of the lower half of the modes. The modes have Bose–Einstein statistics, and the structure is frozen at every temperature. Anharmonicity, the long free paths of sound waves, any electrons' heat and a film's interfaces are left out.", "known_error": "It usually reads low, and it failed its check on films. For about 55 bulk oxide glasses at room temperature, it gave a median 0.8 of the measured value, and 0.65 to 1.1 for eight in ten. About a quarter of those were measured as diffusivities, which we multiplied by our own heat capacities. For 19 oxide and nitride films the median was 0.8 too, but that range was 0.5 to 1.6, and it predicted the changes between one laboratory's films no better than assuming none. In–Zn and In–Ga–Zn oxides read 0.45 to 0.75, and no oxide of Hf or Zr could be checked. Other temperatures are nearly unchecked, and the cold values can be much lower still, as Si₃N₄'s was at 100 K.", "numerical_tests": "In tests on three to fourteen oxide cells each, other k-points, a higher cutoff or HSE06 moved the value at 300 K by under 2%. Twice the atoms moved Al₂O₃'s by 2%, and SiO₂'s by −1 ± 8%. VASP's force constants, with our own sum, agreed within 3% in two cells.", "cautions": ["Some of these results are doubtful; see the notes after them."], "at_300_k_w_per_m_k": 0.903, "its_standard_error_over_the_cells": 0.02, "by_cell_at_300_k_w_per_m_k": {"1": 0.983, "2": 0.889, "3": 0.848, "4": 0.902, "5": 0.892, "6": 0.902}, "thermal_diffusivity_at_300_k_mm2_per_s": 0.364, "by_temperature_w_per_m_k": {"100 K": 0.445, "150 K": 0.623, "200 K": 0.75, "250 K": 0.84, "300 K": 0.903, "400 K": 0.979, "500 K": 1.02, "600 K": 1.05}, "notes_on_the_results": {"cautions": ["In cell 3, some interpolated modes away from Γ are imaginary, and are left out."]}}, "minimum_thermal_conductivity": {"method": "Cahill and Pohl's formula, for comparison, with the speeds of sound from Voigt's averages of VASP's r²SCAN+rVV10 elastic constants. For those a learned potential proposed how the ions follow a strain.", "known_error": "For about 75 oxides and nitrides, the value at 300 K was a median 1.0 times the measured one, and 0.7 to 1.6 for eight in ten. Such cells' Young's moduli average about a fifth under the measured ones, so the speeds are probably a tenth low.", "longitudinal_and_transverse_speeds_km_per_s": [5.39, 2.72], "at_300_k_w_per_m_k": 0.97, "at_high_temperature_w_per_m_k": 1.1}, "thermodynamics": {"method": "Our harmonic sums over the same r²SCAN+rVV10 modes of our DFT code, at constant volume.", "known_error": "They weren't checked against measurements. They leave out anharmonicity, expansion, the glass transition and the configurational entropy.", "heat_capacity_j_per_g_k": {"100 K": 0.149, "150 K": 0.227, "200 K": 0.287, "250 K": 0.331, "300 K": 0.363, "400 K": 0.402, "500 K": 0.424, "600 K": 0.437}, "vibrational_entropy_at_300_k_j_per_k_and_mole_of_atoms": 20.1, "zero_point_energy_mev_per_atom": 65.9}, "vibrations": {"method": "Our sums over the same harmonic r²SCAN+rVV10 modes and Allen–Feldman diffusivities of our DFT code, with the cells pooled. A participation ratio is 1 where all atoms share a mode's energy equally.", "known_error": "They weren't checked against measurements. In four cells of various glasses, VASP's wavenumbers agreed within about 5 cm⁻¹ (root mean square). So small a cell describes the lowest band poorly, and overstates a localised mode's participation ratio.", "columns": ["per cent of the modes", "their mean diffusivity in mm²/s", "per cent of the conductivity at 300 K", "their mean participation ratio at Γ", "per cent of the infrared intensity at Γ, by the Born charges of every cell"], "by_wavenumber_per_cm": {"0 to 50": [1.5, 0.926, 5.1, 0.15, 0.1], "50 to 100": [6.9, 0.527, 12.9, 0.24, 1.0], "100 to 150": [10.0, 0.433, 15.0, 0.28, 1.7], "150 to 200": [9.3, 0.42, 13.1, 0.35, 4.1], "200 to 250": [9.0, 0.358, 10.5, 0.39, 6.7], "250 to 300": [8.4, 0.302, 7.9, 0.39, 12.5], "300 to 350": [7.6, 0.293, 6.5, 0.38, 15.0], "350 to 400": [7.3, 0.314, 6.3, 0.36, 16.1], "400 to 450": [7.4, 0.311, 5.9, 0.34, 13.3], "450 to 500": [7.3, 0.301, 5.2, 0.33, 9.9], "500 to 550": [6.8, 0.286, 4.2, 0.31, 6.8], "550 to 600": [5.4, 0.267, 2.8, 0.28, 5.5], "600 to 650": [3.6, 0.265, 1.7, 0.27, 2.5], "650 to 700": [3.4, 0.259, 1.4, 0.26, 1.4], "700 to 750": [3.1, 0.243, 1.1, 0.19, 1.6], "750 to 800": [2.1, 0.136, 0.4, 0.11, 1.0], "800 to 850": [0.7, 0.057, 0.0, 0.06, 0.6], "850 to 900": [0.2, 0.038, 0.0, 0.03, 0.1]}}, "dielectric_response": {"method": "Perturbation theory in r²SCAN+rVV10 by our DFT code, on a shifted 2×2×2 mesh, with the ions' part from the harmonic modes at Γ. One soft mode can dominate that part in a cell, so these are medians over every cell.", "known_error": "These weren't themselves checked against measurements. In 356 oxide cells both constants were a median 2% above those of a method in VASP, whose static constant erred by about 25% against measured oxides. That one was 1.6 to 1.8 times too high for five of nine films with much La or Zr, and only 0.4 to 0.6 of the four highest measured constants, those of Nb₂O₅, SrTa₂O₆, LaLuO₃ and a bismuth borate.", "electronic_dielectric_constant": 4.64, "static_dielectric_constant": 23.1, "mean_born_charges_e": {"Hf": 4.9, "N": -3.14, "O": -2.57, "Y": 3.98, "Zr": 5.01}}, "notes_on_the_results": {"remarks": ["1 of the 6 melts showed Bragg peaks at first, and ended amorphous only when cooled again, faster."]}, "run_times": ["r²SCAN+rVV10 relaxation, perturbation theory with a field and Allen–Feldman sums in our DFT code, 6 runs (99 to 101 atoms): 604 to 710 s each on 16 vCPUs (AMD EPYC)."]}